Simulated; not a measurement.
{"formula": "IrSbSe4", "space_group": "C2/m", "property": "band gap", "method": {"name": "HSE06, without phonons or spin–orbit coupling, but for the values that name the coupling", "program": "dft", "known_error": "In our tests on nine compounds of Pd, Pt or Ir without moments, none an oxide, fluoride or chloride, HSE06 missed the measured gap by 0.3 eV on average, either way."}, "notes": ["In our tests on eight semiconductors of Ru or Ir, HSE06's gaps were 0.3 eV wider than measured on average, and r²SCAN's were the nearer in six.", "The change that spin–orbit coupling makes to the gap is from HSE06 made self-consistent with it.", "Coordinates of k are in the reciprocal axes of the conventional cell."], "structure": {"cell": {"a": 13.192, "b": 3.764, "c": 6.516, "beta": 117.69}, "sites": [["Ir", "2a", 0, 0, 0], ["Sb", "2d", 0, 0.5, 0.5], ["Se", "4i", 0.1271, 0, 0.8128], ["Se", "4i", 0.3846, 0, 0.742]], "relaxed_in": "r²SCAN+rVV10", "starting_structure": "a calculated one from the Alexandria database"}, "values": {"band_gap_eV": 0.98, "gap_type": "indirect", "valence_top_at": "Γ", "conduction_bottom_at": "zone-boundary point k = (1, 0, −0.5)", "least_direct_gap_eV": 1.12, "least_direct_gap_at": "Γ", "band_gap_with_spin_orbit_eV": 0.95, "least_direct_gap_with_spin_orbit_eV": 1.11}, "ground_state": {"method": "r²SCAN+rVV10", "program": "dft", "energy_above_hull_meV_per_atom": 0, "band_gap_eV": 0.63, "band_gap_with_spin_orbit_eV": 0.61, "magnetic_order": "none"}, "run_times": {"this_property": ["HSE06 single point with band energies, 2 runs (6 atoms): 9 s (36 k-points, bands at 1 k-point) and 16 s (108 k-points, bands at 9 k-points) on 16 vCPUs (AMD EPYC).", "HSE06 single point (6 atoms, 108 k-points): 49 s on 16 vCPUs (Intel Xeon).", "HSE06+SOC single point with band energies (6 atoms, 36 k-points, bands at 1 k-point): 45 s on 16 vCPUs (AMD EPYC).", "Together these used 32 vCPU-minutes."]}}